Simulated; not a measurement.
{"formula": "Fe2RhGe", "space_group": "F-43m", "property": "plasma frequency and Fermi velocity", "method": {"name": "r²SCAN", "program": "The DFT code and BoltzTraP2 26.3.1", "known_error": "In our tests on 28 metals, its plasma frequencies missed the measured ones by 13% in the median and were mostly too high, most of all in the magnets Fe and FeSn, at 1.7 and 2.6 times the measured."}, "notes": ["BoltzTraP2 interpolated the bands from 145 irreducible k-points. The sums over the Fermi surface are at 300 K, without spin–orbit coupling. The plasma frequency is Drude's, unscreened. All electrons are taken to have one mean free path λ, which isn't calculated. Correlations that make electrons heavier are left out.", "These are the figures of the magnetic order that is given, and can change much with that order.", "The remaining notes are on the crystal's structure and ground state.", "r²SCAN puts the magnetic metals Cr, Fe and Co too low in energy beside many of their compounds, so one that has been made can seem unstable, most of all where that element is among its competing phases.", "r²SCAN can give a metal moments that are too large, or that the real one lacks, and can choose the wrong order."], "structure": {"cell": {"a": 5.879}, "sites": [["Fe", "4a", 0, 0, 0], ["Fe", "4c", 0.25, 0.25, 0.25], ["Rh", "4b", 0.5, 0.5, 0.5], ["Ge", "4d", 0.75, 0.75, 0.75]], "relaxed_in": "r²SCAN", "starting_structure": "a calculated one from the Open Quantum Materials Database"}, "values": {"plasma_frequency_eV": 5.4, "rms_fermi_velocity_1e5_m_per_s": 4.87, "resistivity_times_mean_free_path_1e-16_ohm_m2": 10.6, "spin_polarisation_of_current_percent": 79}, "ground_state": {"method": "r²SCAN", "program": "dft", "energy_above_hull_meV_per_atom": 62, "magnetic_order": "ferromagnetic"}, "notes_on_the_results": {"notes": ["The mean plasma frequency is 5.11 eV for the majority spin and 1.75 eV for the minority spin, which add in squares. In these sums the two spins have 0.22 and 0.38 states per eV and atom, with root-mean-square velocities of 7.63 and 1.98 × 10⁵ m/s. With one relaxation time, the current's spin polarisation is 79%, in favour of the majority spin."]}, "run_times": {"this_property": ["r²SCAN single point with band energies, 3 runs (4 atoms, 16×16×16 k-mesh, spin-polarised): from 21 s (bands at 145 k-points) to 34 s (bands at 320 k-points) on 4 vCPUs (AMD EPYC), summing to 89 s.", "BoltzTraP2, band interpolation and Boltzmann transport, 2 runs (4 atoms, 7 bands): 15 s (145 irreducible k-points) and 16 s (56 irreducible k-points) on 4 vCPUs (AMD EPYC).", "Together these used 8.0 vCPU-minutes."]}}